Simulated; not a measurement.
{"formula": "AgInTe2", "space_group": "I-42d", "property": "the gap and the moments in a hybrid functional", "method": {"name": "a hybrid functional, starting from the crystal as relaxed in r²SCAN+rVV10", "program": "dft", "settings": {"hybrid": "PBE0"}, "run_in": "PBE0", "as_run": ["The DFT code calculated the crystal as relaxed in r²SCAN+rVV10, with no atom moved, in PBE0, which has 25% exact exchange at every range, with the rest of exchange and correlation from PBE."], "in_general": "Bands and any moments are made self-consistent in the hybrid from the ground state's magnetic order, with atoms held and without spin–orbit coupling. The less a crystal screens, the more exact exchange it needs. In our tests against 125 nonmagnetic solids' measured gaps, HSE06 was mostly nearer where PBE0 gave under 5 eV, which averaged 0.5 too wide. PBE0 was nearer above. Beyond 6.5 eV both fell short. The DFT code gives the levels and the moments, and our own scripts find the band edges among them.", "caveats": ["Spin–orbit coupling, which is left out, may narrow this gap. In our tests on 257 tellurides, pooled over methods from PBE and r²SCAN to hybrids and G₀W₀, it took 0.2 eV off the gap in the median, and up to 0.6."]}, "notes": ["The DFT code calculated the crystal as relaxed in r²SCAN+rVV10, with no atom moved, in PBE0, which has 25% exact exchange at every range, with the rest of exchange and correlation from PBE."], "structure": {"cell": {"a": 6.481, "c": 12.74}, "sites": [["Ag", "4a", 0, 0, 0], ["In", "4b", 0, 0, 0.5], ["Te", "8d", 0.2459, 0.25, 0.125]], "relaxed_in": "r²SCAN+rVV10", "starting_structure": "a measured one from the Crystallography Open Database"}, "values": {"band_gap_by_PBE0_in_eV": 1.57}, "notes_on_the_results": {"notes": ["Band gap (PBE0): 1.57 eV, direct, at Γ. Spin–orbit coupling, which is left out, may narrow this gap. In our tests on 257 tellurides, pooled over methods from PBE and r²SCAN to hybrids and G₀W₀, it took 0.2 eV off the gap in the median, and up to 0.6. r²SCAN+rVV10's own gap is 0.56 eV, and direct."]}, "run_times": {"this_calculation": ["PBE0 single point (8 atoms, 75 k-points): 28 s on 16 vCPUs (AMD EPYC)."]}}